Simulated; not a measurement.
{"material": "amorphous Si₁O₁.₇₁N₀.₁₉ on SiGe₃", "family": "amorphous insulators on silicon, germanium and other cubic channels", "design": {"channel": "SiGe3", "host": "Si", "guest": null, "share": 0.1, "nitrogen": 0.1}, "what": "one periodic stack of amorphous Si₁O₁.₇₁N₀.₁₉ and SiGe₃(001), with two interfaces", "formula": "Ge64N10O97Si72", "method": "A stack is periodic, with two abrupt interfaces on SiGe₃(001), and has no native oxide, interlayer, hydrogen or fixed charge. The insulator has just enough extra anions to take the electrons of the faces' cut bonds. The channel is an unstrained, ordered cell of eight atoms, and not a random alloy. The insulator was melted and quenched between the faces by the learned potential PET-MAD, with every mass set to 25 u, under restraints that keep the channel whole, its back bonds free of anions, the anions apart and the film unpolarised. Then r²SCAN relaxed it for up to about eight steps at one k-point, with the channel's inner planes held, and lined up the two sides by the potentials at their atoms. The insulator's edges are medians over 6 cells of the glass alone, which PET-MAD quenched and r²SCAN relaxed. They are from PBE0 with 1/ε∞ of exact exchange, in one snapshot of PET-MAD's zero-point and 300 K vibrations. The channel's edges are HSE06's at r²SCAN's lattice, with the valence edge raised as spin–orbit coupling raises r²SCAN's. The code is our DFT code, but for the channel's lattice and spin–orbit shift and the glass's ε∞, which are VASP's.", "check_against_measurements": {"summary": "This method failed its check, against internal photoemission from one group on 12 channels and photoemission from seven groups on silicon. Between channels, a change in the insulator's conduction edge over the channel's valence edge was 0.68 eV off (root mean square), where 0.5 was allowed and predicting no change gives 0.70. A change of insulator was 0.69 eV off for electrons, against 0.64, and 0.87 for holes, against 0.92. Without silica, both were about twice as far off as predicting no change. Against internal photoemission, the conduction edges of insulators other than silica lay 0.5 eV too low on silicon, on average, and 0.5 eV too high on germanium. Barriers for holes were 0.7 eV too high on average, and Al₂O₃'s and HfO₂'s on silicon 0.9 to 2.3 eV too high. Nine of the alloy channels weren't compared, SiGe among them. The channel's gap, which the barrier for electrons subtracts, is unchecked, as are the density, the permittivity and the bonds.", "properties": {}}, "caveats": ["The potential feels no long-range field, and it sets where the ions near the interface end up, and so the interface's dipole. Melting eight pairs again in r²SCAN moved their mean barriers by up to 0.7 eV, and the standard errors leave that out.", "A stack has a gap if r²SCAN gives it over 0.3 eV at its one k-point. The others are averaged in, and the mean is unsound if they are the majority.", "By our own rule, a cell is partly crystallised if its cations' strongest Bragg peak is over half a perfect crystal's. Glassy ones have 0.15 to 0.4 of it, and some lie between.", "The hybrid's gaps of these glasses can miss those of real films by about 2 eV either way. Silica's is 9.9 eV against a measured 8.9 (Afanas'ev and Stesmans, 2000)."], "this_stack": {"electron_barrier_ev": null, "hole_barrier_ev": null, "r2scan_gap_at_one_k_point_ev": 0.119}, "mean_of_all_stacks": {"electron_barrier_ev": null, "hole_barrier_ev": null, "percent_with_a_gap": 30.0}, "partly_crystallised": false, "strongest_bragg_peak_of_the_cations": 0.289, "mean_atom_of_the_channel_faces": {"bonds_to_insulator_anions": 1.938, "bonds_to_insulator_cations": 0.062, "bonds_along_the_face": 0.0, "share_with_under_four_bonds": 0.188}, "largest_force_left_ev_angstrom": 0.5, "quench_ps": 13.8, "structure_from_learned_potential": {"lattice_angstrom": [[11.229, 0.0, 0.0], [0.0, 11.229, 0.0], [0.0, 0.0, 31.857]], "sites_fractional": [["Ge", 0.0177, 0.0386, 0.4409], ["Ge", 0.2472, 0.2299, 0.4458], ["Ge", 0.0178, 0.5036, 0.4303], ["Ge", 0.2603, 0.8319, 0.4553], ["Ge", 0.5183, 0.9844, 0.4418], ["Ge", 0.6953, 0.2381, 0.4615], ["Ge", 0.5324, 0.5482, 0.4456], ["Ge", 0.7403, 0.741, 0.4254], ["Ge", 0.3892, 0.1263, 0.4], ["Ge", 0.3607, 0.6426, 0.4056], ["Ge", 0.8576, 0.1424, 0.402], ["Ge", 0.8813, 0.6198, 0.3888], ["Si", 0.1422, 0.3657, 0.395], ["Si", 0.1284, 0.8981, 0.397], ["Si", 0.6299, 0.3912, 0.4021], ["Si", 0.6278, 0.8806, 0.3877], ["Si", 0.2593, 0.0064, 0.3537], ["Si", 0.258, 0.502, 0.3554], ["Si", 0.7577, 0.0068, 0.3522], ["Si", 0.7487, 0.4949, 0.352], ["Ge", 0.999, 0.2509, 0.3546], ["Ge", 0.0102, 0.7602, 0.3533], ["Ge", 0.5079, 0.2604, 0.3562], ["Ge", 0.4921, 0.7483, 0.3535], ["Ge", 0.1264, 0.1236, 0.3084], ["Ge", 0.3736, 0.3764, 0.3084], ["Ge", 0.1264, 0.6236, 0.3084], ["Ge", 0.3736, 0.8764, 0.3084], ["Ge", 0.6264, 0.1236, 0.3084], ["Ge", 0.8736, 0.3764, 0.3084], ["Ge", 0.6264, 0.6236, 0.3084], ["Ge", 0.8736, 0.8764, 0.3084], ["Ge", 0.0014, 0.9986, 0.2634], ["Ge", 0.2486, 0.2514, 0.2634], ["Ge", 0.0014, 0.4986, 0.2634], ["Ge", 0.2486, 0.7514, 0.2634], ["Ge", 0.5014, 0.9986, 0.2634], ["Ge", 0.7486, 0.2514, 0.2634], ["Ge", 0.5014, 0.4986, 0.2634], ["Ge", 0.7486, 0.7514, 0.2634], ["Ge", 0.3736, 0.1236, 0.2193], ["Ge", 0.3736, 0.6236, 0.2193], ["Ge", 0.8736, 0.1236, 0.2193], ["Ge", 0.8736, 0.6236, 0.2193], ["Si", 0.1264, 0.3764, 0.2193], ["Si", 0.1264, 0.8764, 0.2193], ["Si", 0.6264, 0.3764, 0.2193], ["Si", 0.6264, 0.8764, 0.2193], ["Si", 0.2486, 0.9986, 0.1762], ["Si", 0.2486, 0.4986, 0.1762], ["Si", 0.7486, 0.9986, 0.1762], ["Si", 0.7486, 0.4986, 0.1762], ["Ge", 0.0014, 0.2514, 0.1762], ["Ge", 0.0014, 0.7514, 0.1762], ["Ge", 0.5014, 0.2514, 0.1762], ["Ge", 0.5014, 0.7514, 0.1762], ["Ge", 0.1264, 0.1236, 0.1322], ["Ge", 0.3736, 0.3764, 0.1322], ["Ge", 0.1264, 0.6236, 0.1322], ["Ge", 0.3736, 0.8764, 0.1322], ["Ge", 0.6264, 0.1236, 0.1322], ["Ge", 0.8736, 0.3764, 0.1322], ["Ge", 0.6264, 0.6236, 0.1322], ["Ge", 0.8736, 0.8764, 0.1322], ["Ge", 0.9988, 0.9968, 0.0907], ["Ge", 0.2518, 0.2529, 0.089], ["Ge", 0.0007, 0.5027, 0.089], ["Ge", 0.2523, 0.7491, 0.086], ["Ge", 0.4992, 0.9993, 0.0852], ["Ge", 0.7413, 0.2519, 0.0882], ["Ge", 0.5033, 0.4998, 0.0834], ["Ge", 0.7453, 0.7469, 0.0863], ["Ge", 0.3709, 0.1296, 0.0426], ["Ge", 0.3747, 0.627, 0.0368], ["Ge", 0.8596, 0.1103, 0.05], ["Ge", 0.8617, 0.6044, 0.0446], ["Si", 0.1325, 0.3854, 0.0478], ["Si", 0.1203, 0.8759, 0.0477], ["Si", 0.6239, 0.3639, 0.0398], ["Si", 0.6291, 0.8773, 0.0417], ["Si", 0.1943, 0.0454, 0.0109], ["Si", 0.2721, 0.4671, 0.9981], ["Si", 0.7872, 0.9607, 0.0019], ["Si", 0.7872, 0.4429, 0.9997], ["Ge", 0.9935, 0.2495, 0.0199], ["Ge", 0.9812, 0.7495, 0.0093], ["Ge", 0.4902, 0.2501, 0.9896], ["Ge", 0.4982, 0.7698, 0.9931], ["O", 0.2168, 0.4999, 0.944], ["Si", 0.6418, 0.2638, 0.7666], ["O", 0.361, 0.8157, 0.8075], ["N", 0.6817, 0.8512, 0.615], ["O", 0.331, 0.241, 0.8235], ["O", 0.428, 0.3293, 0.5547], ["Si", 0.7648, 0.963, 0.9123], ["Si", 0.389, 0.4706, 0.8263], ["O", 0.6864, 0.4712, 0.5993], ["O", 0.8091, 0.5963, 0.8099], ["O", 0.3251, 0.0471, 0.6766], ["O", 0.0866, 0.969, 0.8423], ["O", 0.6123, 0.4502, 0.6846], ["O", 0.7196, 0.2189, 0.7265], ["O", 0.231, 0.9845, 0.9676], ["Si", 0.0266, 0.3246, 0.7864], ["Si", 0.6316, 0.747, 0.6523], ["O", 0.5116, 0.0065, 0.6345], ["Si", 0.2387, 0.0609, 0.7153], ["O", 0.9648, 0.7769, 0.8478], ["O", 0.9197, 0.495, 0.6035], ["O", 0.7428, 0.4921, 0.9548], ["O", 0.4942, 0.2213, 0.6718], ["O", 0.97, 0.6157, 0.748], ["Si", 0.7112, 0.7821, 0.5661], ["Si", 0.361, 0.1936, 0.8704], ["O", 0.3399, 0.4402, 0.7802], ["Si", 0.1245, 0.0144, 0.5129], ["Si", 0.4778, 0.7399, 0.8213], ["O", 0.5044, 0.2229, 0.7654], ["O", 0.2142, 0.8844, 0.9014], ["O", 0.646, 0.6555, 0.4588], ["O", 0.3168, 0.7853, 0.5916], ["O", 0.3344, 0.3264, 0.4787], ["Si", 0.9369, 0.4051, 0.5132], ["O", 0.6569, 0.5979, 0.8887], ["O", 0.4753, 0.5671, 0.7341], ["Si", 0.175, 0.0103, 0.8797], ["O", 0.0923, 0.0805, 0.5575], ["O", 0.0019, 0.2213, 0.7534], ["O", 0.4243, 0.8746, 0.9587], ["Si", 0.3208, 0.2844, 0.5846], ["Si", 0.3387, 0.513, 0.7357], ["O", 0.399, 0.039, 0.7967], ["O", 0.0818, 0.3508, 0.9001], ["O", 0.0987, 0.6106, 0.4622], ["O", 0.3067, 0.0633, 0.8749], ["N", 0.148, 0.1165, 0.4709], ["Si", 0.3768, 0.6697, 0.6162], ["O", 0.7097, 0.0625, 0.881], ["O", 0.4055, 0.8762, 0.4446], ["O", 0.4256, 0.5815, 0.5791], ["Si", 0.9509, 0.9212, 0.8506], ["O", 0.9071, 0.1675, 0.6813], ["O", 0.1354, 0.6683, 0.8046], ["Si", 0.7115, 0.474, 0.9057], ["Si", 0.426, 0.1191, 0.6487], ["N", 0.2299, 0.8993, 0.5127], ["O", 0.6374, 0.3512, 0.9006], ["Si", 0.4541, 0.3576, 0.5062], ["Si", 0.2303, 0.464, 0.6539], ["O", 0.5022, 0.3902, 0.8394], ["Si", 0.8345, 0.6525, 0.7634], ["O", 0.0353, 0.6469, 0.9674], ["O", 0.0307, 0.5045, 0.5292], ["Si", 0.6083, 0.7265, 0.9047], ["Si", 0.7727, 0.2172, 0.6769], ["O", 0.1999, 0.2786, 0.5565], ["N", 0.7724, 0.8878, 0.5322], ["O", 0.247, 0.7342, 0.9599], ["O", 0.8338, 0.8419, 0.4525], ["O", 0.4589, 0.8945, 0.7365], ["O", 0.1024, 0.4394, 0.7717], ["O", 0.7194, 0.6286, 0.6534], ["O", 0.2792, 0.4698, 0.8617], ["O", 0.1407, 0.6661, 0.8901], ["Si", 0.9621, 0.386, 0.6341], ["O", 0.3522, 0.1591, 0.6057], ["Si", 0.6103, 0.5097, 0.7308], ["O", 0.8947, 0.1983, 0.8681], ["O", 0.6546, 0.0595, 0.5699], ["O", 0.382, 0.7201, 0.5151], ["O", 0.0864, 0.2592, 0.8272], ["N", 0.8823, 0.8566, 0.9905], ["Si", 0.8774, 0.4893, 0.8328], ["O", 0.8013, 0.6689, 0.5712], ["O", 0.6814, 0.9601, 0.758], ["O", 0.5018, 0.184, 0.8771], ["Si", 0.8206, 0.9395, 0.7695], ["N", 0.4965, 0.5065, 0.5011], ["O", 0.3722, 0.3704, 0.9909], ["O", 0.8092, 0.449, 0.5316], ["O", 0.3052, 0.2838, 0.9064], ["O", 0.8984, 0.3783, 0.8016], ["O", 0.9044, 0.9467, 0.8985], ["O", 0.9548, 0.7304, 0.5128], ["O", 0.298, 0.429, 0.6977], ["O", 0.1051, 0.0756, 0.6997], ["Si", 0.6881, 0.0183, 0.5227], ["O", 0.5696, 0.9885, 0.4947], ["O", 0.7551, 0.1275, 0.4971], ["Si", 0.0612, 0.67, 0.8475], ["Si", 0.1059, 0.5837, 0.7637], ["Si", 0.6462, 0.0092, 0.6179], ["Si", 0.0692, 0.2241, 0.5643], ["Si", 0.2734, 0.7793, 0.5427], ["O", 0.2276, 0.6094, 0.7375], ["O", 0.5824, 0.7647, 0.7866], ["Si", 0.4817, 0.6275, 0.5348], ["O", 0.6399, 0.8013, 0.6998], ["O", 0.9269, 0.4066, 0.4626], ["O", 0.0996, 0.1477, 0.9966], ["N", 0.8505, 0.9972, 0.8189], ["O", 0.9138, 0.0018, 0.7386], ["Si", 0.7866, 0.1246, 0.8432], ["O", 0.0111, 0.2677, 0.6088], ["Si", 0.3596, 0.9191, 0.7721], ["O", 0.8377, 0.7958, 0.7675], ["O", 0.5169, 0.7757, 0.8692], ["O", 0.0843, 0.4394, 0.658], ["O", 0.7171, 0.1106, 0.6469], ["Si", 0.378, 0.1746, 0.7805], ["Si", 0.5928, 0.8513, 0.744], ["O", 0.705, 0.8319, 0.9104], ["O", 0.1668, 0.6813, 0.5414], ["Si", 0.5881, 0.2865, 0.8578], ["O", 0.723, 0.6014, 0.7366], ["O", 0.4915, 0.7089, 0.6444], ["O", 0.9769, 0.2751, 0.529], ["O", 0.4391, 0.6037, 0.8256], ["O", 0.8938, 0.3468, 0.9905], ["O", 0.003, 0.5401, 0.8488], ["Si", 0.2861, 0.8693, 0.945], ["O", 0.2901, 0.3818, 0.6196], ["O", 0.2756, 0.1747, 0.7453], ["Si", 0.1518, 0.6435, 0.939], ["O", 0.741, 0.0227, 0.9585], ["Si", 0.8023, 0.5255, 0.5749], ["O", 0.8233, 0.4462, 0.8765], ["Si", 0.9814, 0.1163, 0.7192], ["Si", 0.2188, 0.3975, 0.8998], ["Si", 0.89, 0.8541, 0.4991], ["O", 0.2734, 0.6013, 0.6431], ["Si", 0.0347, 0.2306, 0.8736], ["O", 0.5602, 0.6879, 0.9513], ["Si", 0.7122, 0.4795, 0.6496], ["N", 0.9922, 0.9639, 0.4922], ["O", 0.5934, 0.7138, 0.5469], ["N", 0.8202, 0.3649, 0.66], ["O", 0.2382, 0.9442, 0.747], ["Si", 0.0627, 0.6351, 0.5113], ["N", 0.6871, 0.2254, 0.82], ["O", 0.5629, 0.271, 0.4903], ["O", 0.6361, 0.4089, 0.766], ["O", 0.0992, 0.1225, 0.899]]}, "structure_after_r2scan": {"lattice_angstrom": [[11.229, 0.0, 0.0], [0.0, 11.229, 0.0], [0.0, 0.0, 31.857]], "sites_fractional": [["Ge", 0.9985, 0.0453, 0.4396], ["Ge", 0.2341, 0.2277, 0.4439], ["Ge", 0.0168, 0.5021, 0.4295], ["Ge", 0.2445, 0.8346, 0.4536], ["Ge", 0.5054, 0.9758, 0.4403], ["Ge", 0.6915, 0.2598, 0.4857], ["Ge", 0.5353, 0.5332, 0.4433], ["Ge", 0.7341, 0.7364, 0.423], ["Ge", 0.3846, 0.1265, 0.4006], ["Ge", 0.3638, 0.6317, 0.4028], ["Ge", 0.8412, 0.1587, 0.3983], ["Ge", 0.8786, 0.6161, 0.3885], ["Si", 0.1377, 0.3644, 0.3934], ["Si", 0.1128, 0.9002, 0.3953], ["Si", 0.6439, 0.3691, 0.3996], ["Si", 0.6226, 0.8786, 0.3868], ["Si", 0.256, 0.0041, 0.354], ["Si", 0.2557, 0.4997, 0.3539], ["Si", 0.7544, 0.006, 0.352], ["Si", 0.7463, 0.4925, 0.3508], ["Ge", 0.9971, 0.2492, 0.3529], ["Ge", 0.0055, 0.7566, 0.3523], ["Ge", 0.5062, 0.2571, 0.3553], ["Ge", 0.4898, 0.7453, 0.3524], ["Ge", 0.1264, 0.1236, 0.3084], ["Ge", 0.3736, 0.3764, 0.3084], ["Ge", 0.1264, 0.6236, 0.3084], ["Ge", 0.3736, 0.8764, 0.3084], ["Ge", 0.6264, 0.1236, 0.3084], ["Ge", 0.8736, 0.3764, 0.3084], ["Ge", 0.6264, 0.6236, 0.3084], ["Ge", 0.8736, 0.8764, 0.3084], ["Ge", 0.0014, 0.9986, 0.2634], ["Ge", 0.2486, 0.2514, 0.2634], ["Ge", 0.0014, 0.4986, 0.2634], ["Ge", 0.2486, 0.7514, 0.2634], ["Ge", 0.5014, 0.9986, 0.2634], ["Ge", 0.7486, 0.2514, 0.2634], ["Ge", 0.5014, 0.4986, 0.2634], ["Ge", 0.7486, 0.7514, 0.2634], ["Ge", 0.3736, 0.1236, 0.2193], ["Ge", 0.3736, 0.6236, 0.2193], ["Ge", 0.8736, 0.1236, 0.2193], ["Ge", 0.8736, 0.6236, 0.2193], ["Si", 0.1264, 0.3764, 0.2193], ["Si", 0.1264, 0.8764, 0.2193], ["Si", 0.6264, 0.3764, 0.2193], ["Si", 0.6264, 0.8764, 0.2193], ["Si", 0.2486, 0.9986, 0.1762], ["Si", 0.2486, 0.4986, 0.1762], ["Si", 0.7486, 0.9986, 0.1762], ["Si", 0.7486, 0.4986, 0.1762], ["Ge", 0.0014, 0.2514, 0.1762], ["Ge", 0.0014, 0.7514, 0.1762], ["Ge", 0.5014, 0.2514, 0.1762], ["Ge", 0.5014, 0.7514, 0.1762], ["Ge", 0.1264, 0.1236, 0.1322], ["Ge", 0.3736, 0.3764, 0.1322], ["Ge", 0.1264, 0.6236, 0.1322], ["Ge", 0.3736, 0.8764, 0.1322], ["Ge", 0.6264, 0.1236, 0.1322], ["Ge", 0.8736, 0.3764, 0.1322], ["Ge", 0.6264, 0.6236, 0.1322], ["Ge", 0.8736, 0.8764, 0.1322], ["Ge", 0.9949, 0.0, 0.09], ["Ge", 0.2504, 0.2552, 0.088], ["Ge", 1.0, 0.5037, 0.0885], ["Ge", 0.25, 0.7516, 0.0857], ["Ge", 0.4999, 0.9977, 0.0849], ["Ge", 0.7431, 0.2502, 0.0879], ["Ge", 0.498, 0.505, 0.0832], ["Ge", 0.7436, 0.7469, 0.0855], ["Ge", 0.3578, 0.1152, 0.0416], ["Ge", 0.3696, 0.6311, 0.0342], ["Ge", 0.8574, 0.1108, 0.0462], ["Ge", 0.8631, 0.607, 0.0429], ["Si", 0.1298, 0.3854, 0.0458], ["Si", 0.1132, 0.875, 0.047], ["Si", 0.6332, 0.3767, 0.0411], ["Si", 0.6279, 0.8773, 0.0396], ["Si", 0.1808, 0.04, 0.0074], ["Si", 0.2695, 0.4678, 0.9965], ["Si", 0.784, 0.959, 0.9983], ["Si", 0.7896, 0.4491, 0.9968], ["Ge", 0.991, 0.2522, 0.0172], ["Ge", 0.9762, 0.7544, 0.0063], ["Ge", 0.4785, 0.264, 0.0035], ["Ge", 0.4928, 0.7745, 0.9909], ["O", 0.2107, 0.4965, 0.9429], ["Si", 0.6281, 0.2612, 0.7651], ["O", 0.3498, 0.8193, 0.8027], ["N", 0.6624, 0.8346, 0.6124], ["O", 0.3231, 0.2454, 0.8245], ["O", 0.4075, 0.3358, 0.5533], ["Si", 0.7581, 0.9614, 0.9095], ["Si", 0.3798, 0.4708, 0.8252], ["O", 0.6669, 0.4611, 0.5958], ["O", 0.7983, 0.5942, 0.807], ["O", 0.3321, 0.0893, 0.6807], ["O", 0.0806, 0.9657, 0.839], ["O", 0.59, 0.4479, 0.6829], ["O", 0.701, 0.2064, 0.7258], ["O", 0.2093, 0.9761, 0.9637], ["Si", 0.0157, 0.3218, 0.7841], ["Si", 0.6136, 0.7331, 0.6503], ["O", 0.5002, 0.9965, 0.6372], ["Si", 0.2289, 0.0804, 0.7144], ["O", 0.9562, 0.7757, 0.8451], ["O", 0.9018, 0.4839, 0.6031], ["O", 0.7386, 0.4975, 0.9526], ["O", 0.5403, 0.2189, 0.6625], ["O", 0.9598, 0.6114, 0.7451], ["Si", 0.6947, 0.7684, 0.5638], ["Si", 0.3534, 0.1928, 0.8706], ["O", 0.3285, 0.4391, 0.7792], ["Si", 0.109, 0.012, 0.5106], ["Si", 0.4645, 0.7419, 0.8181], ["O", 0.4873, 0.2296, 0.7626], ["O", 0.2132, 0.8798, 0.8971], ["O", 0.6403, 0.6482, 0.4555], ["O", 0.3065, 0.7822, 0.5893], ["O", 0.3089, 0.3311, 0.4773], ["Si", 0.9304, 0.4027, 0.5121], ["O", 0.6448, 0.598, 0.886], ["O", 0.4632, 0.5656, 0.733], ["Si", 0.169, 0.0064, 0.8767], ["O", 0.0744, 0.073, 0.5556], ["O", 0.9863, 0.2199, 0.751], ["O", 0.414, 0.8831, 0.9589], ["Si", 0.3109, 0.2812, 0.5852], ["Si", 0.3266, 0.5119, 0.7349], ["O", 0.3877, 0.044, 0.7936], ["O", 0.0744, 0.3477, 0.8975], ["O", 0.0947, 0.6092, 0.462], ["O", 0.3001, 0.0619, 0.8725], ["N", 0.1329, 0.1142, 0.4686], ["Si", 0.3581, 0.6618, 0.6137], ["O", 0.7015, 0.0597, 0.8779], ["O", 0.3876, 0.8703, 0.4379], ["O", 0.4036, 0.5756, 0.5754], ["Si", 0.9435, 0.9203, 0.8475], ["O", 0.8837, 0.1664, 0.6801], ["O", 0.1247, 0.664, 0.8028], ["Si", 0.7015, 0.4761, 0.904], ["Si", 0.4403, 0.1268, 0.6485], ["N", 0.2187, 0.8986, 0.5096], ["O", 0.6263, 0.3532, 0.9], ["Si", 0.4316, 0.3536, 0.5043], ["Si", 0.2103, 0.4591, 0.6535], ["O", 0.4965, 0.3931, 0.8371], ["Si", 0.8245, 0.649, 0.7606], ["O", 0.0333, 0.6476, 0.9662], ["O", 0.0216, 0.5035, 0.5289], ["Si", 0.5985, 0.7285, 0.901], ["Si", 0.7399, 0.2032, 0.6742], ["O", 0.1895, 0.2631, 0.5583], ["N", 0.7545, 0.8742, 0.5301], ["O", 0.2477, 0.7294, 0.9555], ["O", 0.8188, 0.8443, 0.4501], ["O", 0.4511, 0.9001, 0.7332], ["O", 0.0919, 0.4357, 0.7685], ["O", 0.7018, 0.616, 0.6496], ["O", 0.2722, 0.4671, 0.8611], ["O", 0.1313, 0.6612, 0.8882], ["Si", 0.94, 0.3739, 0.6342], ["O", 0.3637, 0.1632, 0.606], ["Si", 0.5982, 0.5077, 0.729], ["O", 0.8867, 0.1965, 0.8647], ["O", 0.6266, 0.0392, 0.5687], ["O", 0.3641, 0.7142, 0.5118], ["O", 0.0778, 0.2561, 0.8242], ["N", 0.88, 0.8584, 0.9834], ["Si", 0.8661, 0.4876, 0.8305], ["O", 0.7869, 0.6578, 0.5682], ["O", 0.6762, 0.9551, 0.7526], ["O", 0.4943, 0.1853, 0.8762], ["Si", 0.8148, 0.9362, 0.7657], ["N", 0.4837, 0.4997, 0.4977], ["O", 0.3736, 0.3749, 0.9852], ["O", 0.8013, 0.4444, 0.5299], ["O", 0.2967, 0.2808, 0.9067], ["O", 0.8884, 0.3768, 0.7994], ["O", 0.8976, 0.9485, 0.895], ["O", 0.938, 0.7238, 0.5077], ["O", 0.2843, 0.4286, 0.6966], ["O", 0.0972, 0.0912, 0.6953], ["Si", 0.6639, 0.9992, 0.5219], ["O", 0.5455, 0.9665, 0.4938], ["O", 0.7299, 0.1051, 0.4964], ["Si", 0.0511, 0.6673, 0.8459], ["Si", 0.0947, 0.5804, 0.7619], ["Si", 0.6315, 0.9898, 0.6171], ["Si", 0.0553, 0.2165, 0.5642], ["Si", 0.261, 0.778, 0.5409], ["O", 0.2157, 0.6084, 0.7354], ["O", 0.5696, 0.7632, 0.7831], ["Si", 0.4638, 0.6202, 0.5317], ["O", 0.6231, 0.7909, 0.6969], ["O", 0.9275, 0.4064, 0.4615], ["O", 0.0968, 0.1501, 0.9928], ["N", 0.8429, 0.9954, 0.8151], ["O", 0.9105, 0.9964, 0.7346], ["Si", 0.7779, 0.1222, 0.8404], ["O", 0.9919, 0.2586, 0.6076], ["Si", 0.3503, 0.9253, 0.7681], ["O", 0.8304, 0.7923, 0.7638], ["O", 0.5068, 0.778, 0.8655], ["O", 0.0649, 0.4293, 0.6572], ["O", 0.7163, 0.0807, 0.6442], ["Si", 0.3635, 0.1814, 0.7807], ["Si", 0.5824, 0.849, 0.7408], ["O", 0.6989, 0.8306, 0.9054], ["O", 0.1486, 0.6877, 0.541], ["Si", 0.5798, 0.2883, 0.8567], ["O", 0.7133, 0.5979, 0.7332], ["O", 0.4737, 0.6942, 0.6422], ["O", 0.9707, 0.2722, 0.5274], ["O", 0.4242, 0.6061, 0.8229], ["O", 0.8921, 0.3502, 0.9867], ["O", 0.9914, 0.5381, 0.8467], ["Si", 0.2788, 0.867, 0.9422], ["O", 0.2726, 0.3743, 0.6203], ["O", 0.2531, 0.1876, 0.7486], ["Si", 0.147, 0.641, 0.937], ["O", 0.7331, 0.0208, 0.9554], ["Si", 0.7867, 0.5157, 0.574], ["O", 0.8095, 0.4447, 0.8736], ["Si", 0.968, 0.1175, 0.7156], ["Si", 0.2111, 0.3942, 0.8989], ["Si", 0.8742, 0.8504, 0.4971], ["O", 0.2509, 0.5954, 0.6395], ["Si", 0.0269, 0.2277, 0.8708], ["O", 0.547, 0.6943, 0.9473], ["Si", 0.6888, 0.4668, 0.6469], ["N", 0.9781, 0.9598, 0.4894], ["O", 0.5767, 0.7039, 0.5435], ["N", 0.7934, 0.3517, 0.6564], ["O", 0.2313, 0.9552, 0.7417], ["Si", 0.05, 0.6339, 0.5103], ["N", 0.6752, 0.2235, 0.818], ["O", 0.5284, 0.2557, 0.4878], ["O", 0.6288, 0.4062, 0.7633], ["O", 0.0922, 0.1188, 0.8955]]}, "definitions": "The barrier for holes is the channel's valence edge less the insulator's, and that for electrons is the insulator's conduction edge less the channel's. By our own rule, the glass's valence edge passes over one filled level for every 20 anions, which in oxides usually puts it 0.2 to 0.7 eV under the highest, and with nitrogen can put it further. Its conduction edge passes over up to as many empty levels that are spread over fewer than ten atoms.", "notes_on_the_results": {"why_null": "Most of this design's stacks have no gap, so charge can cross their interfaces and pin the line-up. The mean barriers are left null, as are those of each stack with no gap."}, "run_times": ["r²SCAN and HSE06 on the channel's crystal in our DFT code (8 atoms): 227 s on 16 vCPUs (AMD EPYC).", "melt, quench and vibrations of the glass with PET-MAD, 6 runs (119 atoms): 1,652 to 2,579 s each on 4 vCPUs (AMD EPYC).", "r²SCAN relaxation of the glass in our DFT code, 6 runs (119 atoms): 101 to 241 s each on 16 vCPUs (AMD EPYC, Intel Xeon).", "levels of the glass in our DFT code, once with HSE06 and twice with dielectric-dependent PBE0, 6 runs (119 atoms): 208 to 285 s each on 16 vCPUs (AMD EPYC).", "melt and quench of the insulator on the channel with PET-MAD, 10 runs (243 atoms): 519 to 1,297 s each on 16 vCPUs (AMD EPYC, Intel Xeon).", "r²SCAN relaxation of the stack in our DFT code, 10 runs (243 atoms): 213 to 541 s each on 16 vCPUs (AMD EPYC, Intel Xeon)."]}